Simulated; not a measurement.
{"material": "amorphous Al₀.₆Be₀.₄O₁.₃ on 4H-SiC", "family": "amorphous insulators on GaN and silicon carbide", "design": {"channel": "4H-SiC", "host": "Al", "guest": "Be", "share": 0.4, "nitrogen": 0}, "what": "one cell of amorphous Al₀.₆Be₀.₄O₁.₃", "formula": "Al34Be23O74", "method": "Quenched from the melt with the learned potential PET-MAD, which also gave the vibrations, and relaxed with its cell in r²SCAN (our DFT code). The gap with vibrations is from one snapshot, so its difference from the gap at rest is noisy. A gap is at Γ. It passes over one filled level for every 20 anions, and up to as many empty ones that are spread over fewer than ten atoms. The optical permittivity is from r²SCAN in VASP.", "check_against_measurements": {"summary": "Barriers for holes were compared with 18 photoemission values from three groups, mostly of simple oxides on GaN. A change of insulator within one group's values was 0.63 eV off, against 1.03 eV for predicting no change, but among the metal oxides alone it was hardly better than predicting no change. Barriers for electrons failed the same check (1.6 eV off, no better than no change), and oxynitrides, the interface's own dipole and the other properties are unchecked.", "properties": {"barrier for holes": {"bar": "missed, with an error in a change of 0.63 eV, where 0.5 was allowed and predicting no change gives 1.03", "least_change_taken_as_resolved": "0.65 eV"}}, "failed": {"barrier for electrons": "an error in a change of 1.63 eV, against a bar of 0.50 and 1.60 for predicting no change"}}, "known_limit": "Against 12 measured cases on GaN and SiC, ten of this method's conduction edges were within about 0.8 eV, as often high as low. MgO's was about 3 eV too low, and that of an oxide of Al and Ti 1.5 eV too high. So a change in the barrier for electrons between insulators was no better than predicting none.", "caveats": ["By our own rule, a cell is partly crystallised if its cations' strongest Bragg peak is over half a perfect crystal's. Glassy ones have 0.15 to 0.4 of it, and some lie between.", "The hybrid's gaps of these glasses can miss those of real films by about 2 eV either way. Silica's is 9.9 eV against a measured 8.9 (Afanas'ev and Stesmans, 2000), and MgO's barriers on GaN are 2.3 eV for holes and 0.1 for electrons, against a measured 1.2 and 2.8 (Supardan and colleagues, 2019)."], "quench_ps": 14.7, "partly_crystallised": false, "density_g_cm3": 2.656, "optical_permittivity_zz": 2.585, "gap_ev": {"r2scan": 4.637, "hse06": 5.74, "dielectric_dependent_pbe0": 7.856, "dielectric_dependent_pbe0_with_vibrations": 7.673}, "cations": {"Al": {"anions_around": 4.235, "median_bond_angstrom": 1.783}, "Be": {"anions_around": 3.391, "median_bond_angstrom": 1.582}}, "largest_force_left_ev_angstrom": 0.07, "structure_from_learned_potential": {"lattice_angstrom": [[11.305, 0.0, 0.0], [0.0, 11.305, 0.0], [0.0, 0.0, 11.305]], "sites_fractional": [["Be", 0.4721, 0.3702, 0.2073], ["O", 0.5383, 0.6427, 0.4482], ["Al", 0.8236, 0.5154, 0.7975], ["Be", 0.0768, 0.0679, 0.1157], ["O", 0.3133, 0.5271, 0.5322], ["O", 0.0171, 0.3831, 0.9855], ["Al", 0.8645, 0.2015, 0.2003], ["O", 0.1034, 0.8046, 0.6411], ["O", 0.1796, 0.1693, 0.0424], ["O", 0.0771, 0.5816, 0.5709], ["Be", 0.1834, 0.5535, 0.4941], ["Be", 0.8385, 0.8386, 0.4475], ["Al", 0.3822, 0.6296, 0.6308], ["O", 0.6535, 0.6789, 0.9633], ["O", 0.22, 0.9365, 0.8157], ["O", 0.5817, 0.1302, 0.4237], ["Al", 0.0867, 0.4433, 0.8558], ["Al", 0.2955, 0.6499, 0.9117], ["O", 0.9234, 0.9749, 0.6796], ["O", 0.9724, 0.4673, 0.7512], ["Be", 0.6335, 0.8781, 0.6896], ["Be", 0.4431, 0.0919, 0.8851], ["Al", 0.0481, 0.2281, 0.9754], ["O", 0.176, 0.5632, 0.359], ["Be", 0.6141, 0.6467, 0.5734], ["Be", 0.2434, 0.2286, 0.3598], ["Al", 0.4905, 0.4473, 0.9953], ["O", 0.4739, 0.785, 0.0903], ["O", 0.2955, 0.9225, 0.153], ["O", 0.9629, 0.156, 0.0879], ["Al", 0.2666, 0.0596, 0.7282], ["Al", 0.7333, 0.2783, 0.6705], ["O", 0.192, 0.3819, 0.17], ["O", 0.737, 0.2776, 0.5152], ["Al", 0.8185, 0.5235, 0.4447], ["O", 0.3917, 0.0018, 0.974], ["O", 0.6645, 0.858, 0.8191], ["O", 0.7588, 0.1456, 0.743], ["O", 0.3303, 0.9588, 0.6317], ["Al", 0.3413, 0.0268, 0.2568], ["O", 0.5208, 0.3781, 0.497], ["O", 0.7193, 0.4171, 0.733], ["O", 0.7744, 0.9661, 0.4741], ["O", 0.4075, 0.3447, 0.0876], ["O", 0.575, 0.0846, 0.8581], ["Be", 0.5259, 0.6898, 0.0068], ["Al", 0.8874, 0.2785, 0.4732], ["Be", 0.7844, 0.7077, 0.6296], ["O", 0.0716, 0.7677, 0.2512], ["O", 0.4925, 0.0391, 0.2132], ["Be", 0.9962, 0.8826, 0.607], ["Al", 0.2338, 0.9323, 0.9769], ["Al", 0.318, 0.579, 0.2931], ["O", 0.258, 0.7761, 0.9923], ["Al", 0.3224, 0.7645, 0.145], ["Al", 0.5991, 0.1473, 0.2675], ["Be", 0.5966, 0.2522, 0.5115], ["O", 0.5042, 0.8865, 0.4304], ["O", 0.6581, 0.7771, 0.6067], ["Be", 0.1747, 0.2396, 0.5293], ["O", 0.5884, 0.3015, 0.2368], ["Be", 0.3089, 0.2907, 0.7824], ["O", 0.2689, 0.6111, 0.148], ["O", 0.7436, 0.5936, 0.5544], ["O", 0.5775, 0.2435, 0.6609], ["Al", 0.8945, 0.0466, 0.5408], ["Al", 0.0685, 0.2413, 0.7027], ["O", 0.3503, 0.1608, 0.8099], ["O", 0.7967, 0.6666, 0.767], ["O", 0.1832, 0.5399, 0.9328], ["Al", 0.3721, 0.383, 0.5481], ["Al", 0.3603, 0.8993, 0.4945], ["O", 0.3051, 0.6882, 0.7607], ["Al", 0.2734, 0.2657, 0.1211], ["Al", 0.5516, 0.4954, 0.4014], ["O", 0.8723, 0.9215, 0.1197], ["O", 0.1725, 0.1435, 0.642], ["O", 0.9959, 0.1797, 0.8318], ["O", 0.9033, 0.7703, 0.5585], ["O", 0.0779, 0.9682, 0.0135], ["Be", 0.4818, 0.7504, 0.3879], ["Be", 0.7075, 0.7309, 0.8503], ["O", 0.8311, 0.3525, 0.1585], ["Be", 0.0282, 0.7035, 0.5883], ["O", 0.2979, 0.2804, 0.4695], ["Al", 0.1157, 0.0288, 0.3866], ["Al", 0.6987, 0.4248, 0.2016], ["O", 0.7356, 0.106, 0.1989], ["Be", 0.0193, 0.4569, 0.6009], ["Be", 0.7511, 0.9847, 0.1334], ["O", 0.3054, 0.1787, 0.2487], ["O", 0.8387, 0.8043, 0.3133], ["Al", 0.5419, 0.4085, 0.7267], ["O", 0.9173, 0.4242, 0.5063], ["O", 0.5274, 0.3753, 0.8729], ["Al", 0.6817, 0.982, 0.9078], ["Al", 0.6169, 0.9884, 0.4886], ["O", 0.8187, 0.5103, 0.9535], ["Al", 0.9063, 0.4721, 0.078], ["Be", 0.7164, 0.5779, 0.0326], ["Al", 0.8876, 0.0754, 0.7891], ["O", 0.107, 0.3481, 0.5939], ["O", 0.936, 0.1904, 0.5948], ["O", 0.6432, 0.9531, 0.0544], ["O", 0.3792, 0.374, 0.7005], ["Al", 0.248, 0.8262, 0.6954], ["O", 0.8983, 0.1983, 0.3478], ["O", 0.9113, 0.5978, 0.3466], ["Al", 0.4889, 0.9414, 0.0835], ["O", 0.3763, 0.7264, 0.3022], ["O", 0.0593, 0.0074, 0.2442], ["O", 0.2717, 0.9785, 0.3908], ["O", 0.0266, 0.5521, 0.1422], ["O", 0.1719, 0.3185, 0.8168], ["Be", 0.8314, 0.6711, 0.2599], ["O", 0.4363, 0.4743, 0.2936], ["O", 0.6087, 0.4855, 0.09], ["O", 0.5217, 0.5672, 0.6661], ["Al", 0.1653, 0.5074, 0.0901], ["O", 0.3335, 0.7592, 0.5566], ["O", 0.4315, 0.5926, 0.9642], ["Al", 0.966, 0.8754, 0.2358], ["O", 0.6981, 0.4783, 0.3495], ["Be", 0.6098, 0.1161, 0.7256], ["O", 0.0113, 0.9609, 0.4782], ["O", 0.8401, 0.0023, 0.9158], ["Al", 0.0511, 0.621, 0.2826], ["Be", 0.9381, 0.9645, 0.0084], ["O", 0.7916, 0.5867, 0.1564], ["O", 0.1285, 0.179, 0.4099], ["O", 0.5962, 0.0011, 0.6414]]}, "structure_after_r2scan": {"lattice_angstrom": [[11.135, -0.07, -0.073], [-0.07, 11.207, -0.022], [-0.073, -0.022, 11.568]], "sites_fractional": [["Be", 0.4761, 0.3704, 0.2049], ["O", 0.5386, 0.6415, 0.4482], ["Al", 0.8251, 0.5173, 0.7995], ["Be", 0.0749, 0.0656, 0.1159], ["O", 0.3143, 0.5257, 0.5318], ["O", 0.0183, 0.3813, 0.9832], ["Al", 0.8654, 0.2045, 0.1997], ["O", 0.1028, 0.8052, 0.644], ["O", 0.1795, 0.1671, 0.043], ["O", 0.0812, 0.5832, 0.5682], ["Be", 0.186, 0.5559, 0.4899], ["Be", 0.8433, 0.8415, 0.4455], ["Al", 0.3802, 0.6268, 0.6345], ["O", 0.6556, 0.6812, 0.963], ["O", 0.2222, 0.9361, 0.8152], ["O", 0.5826, 0.1314, 0.4246], ["Al", 0.0877, 0.4431, 0.8566], ["Al", 0.2962, 0.6524, 0.9115], ["O", 0.9234, 0.9743, 0.6803], ["O", 0.9734, 0.4679, 0.7521], ["Be", 0.6307, 0.8774, 0.6887], ["Be", 0.4422, 0.0945, 0.8866], ["Al", 0.0465, 0.225, 0.9762], ["O", 0.1776, 0.5636, 0.3573], ["Be", 0.613, 0.6447, 0.5728], ["Be", 0.2419, 0.2254, 0.3635], ["Al", 0.4881, 0.4451, 0.9953], ["O", 0.4765, 0.7854, 0.0918], ["O", 0.3017, 0.9229, 0.1556], ["O", 0.9615, 0.1559, 0.0884], ["Al", 0.2667, 0.0598, 0.7277], ["Al", 0.7351, 0.2795, 0.67], ["O", 0.1928, 0.3816, 0.1684], ["O", 0.7375, 0.2799, 0.5186], ["Al", 0.8211, 0.5269, 0.4451], ["O", 0.3899, 0.0061, 0.9762], ["O", 0.6562, 0.856, 0.8174], ["O", 0.7604, 0.147, 0.7423], ["O", 0.3288, 0.9595, 0.6318], ["Al", 0.3425, 0.0246, 0.2631], ["O", 0.5215, 0.3775, 0.4929], ["O", 0.7177, 0.4164, 0.7382], ["O", 0.7739, 0.9664, 0.4752], ["O", 0.4092, 0.3406, 0.0886], ["O", 0.5738, 0.0845, 0.8536], ["Be", 0.5278, 0.6908, 0.0095], ["Al", 0.8879, 0.2807, 0.4733], ["Be", 0.7837, 0.7072, 0.6299], ["O", 0.0701, 0.7667, 0.2443], ["O", 0.4947, 0.0399, 0.2179], ["Be", 0.9952, 0.8816, 0.6086], ["Al", 0.233, 0.9338, 0.973], ["Al", 0.3192, 0.578, 0.289], ["O", 0.2591, 0.7779, 0.9924], ["Al", 0.3236, 0.7644, 0.1447], ["Al", 0.6033, 0.1485, 0.2718], ["Be", 0.5962, 0.2536, 0.5114], ["O", 0.501, 0.8867, 0.4339], ["O", 0.6572, 0.7762, 0.6082], ["Be", 0.1737, 0.2366, 0.5313], ["O", 0.5925, 0.3026, 0.2376], ["Be", 0.3144, 0.2941, 0.7836], ["O", 0.2686, 0.6113, 0.148], ["O", 0.7444, 0.5912, 0.5549], ["O", 0.5766, 0.2444, 0.66], ["Al", 0.8939, 0.0465, 0.546], ["Al", 0.0712, 0.2437, 0.7047], ["O", 0.3507, 0.162, 0.8098], ["O", 0.796, 0.6681, 0.7667], ["O", 0.1824, 0.5421, 0.9349], ["Al", 0.3735, 0.3818, 0.5473], ["Al", 0.3564, 0.8977, 0.4976], ["O", 0.3068, 0.6879, 0.7629], ["Al", 0.2733, 0.2626, 0.1252], ["Al", 0.553, 0.4942, 0.3991], ["O", 0.8682, 0.917, 0.1153], ["O", 0.1709, 0.1426, 0.6432], ["O", 0.9986, 0.1784, 0.8318], ["O", 0.9027, 0.7693, 0.5577], ["O", 0.0762, 0.9651, 0.014], ["Be", 0.4821, 0.75, 0.3891], ["Be", 0.7052, 0.7306, 0.8487], ["O", 0.831, 0.3536, 0.1533], ["Be", 0.0291, 0.7034, 0.5878], ["O", 0.2993, 0.2747, 0.472], ["Al", 0.1112, 0.0264, 0.3861], ["Al", 0.7026, 0.4316, 0.2009], ["O", 0.738, 0.1032, 0.2022], ["Be", 0.0238, 0.4576, 0.5991], ["Be", 0.7485, 0.9853, 0.1308], ["O", 0.3012, 0.1766, 0.2527], ["O", 0.8383, 0.806, 0.3135], ["Al", 0.5419, 0.4083, 0.7297], ["O", 0.92, 0.4273, 0.5068], ["O", 0.5161, 0.375, 0.8718], ["Al", 0.6763, 0.9796, 0.9071], ["Al", 0.6157, 0.9894, 0.4905], ["O", 0.821, 0.5139, 0.9528], ["Al", 0.9075, 0.4698, 0.0738], ["Be", 0.718, 0.5798, 0.0317], ["Al", 0.8871, 0.0724, 0.7903], ["O", 0.1105, 0.3483, 0.5954], ["O", 0.9366, 0.1921, 0.5931], ["O", 0.6386, 0.9595, 0.0512], ["O", 0.38, 0.3735, 0.6957], ["Al", 0.2501, 0.8257, 0.6966], ["O", 0.8961, 0.2123, 0.3441], ["O", 0.9132, 0.5984, 0.3453], ["Al", 0.4834, 0.9448, 0.0878], ["O", 0.3786, 0.7263, 0.3005], ["O", 0.056, 0.0078, 0.2442], ["O", 0.2685, 0.9752, 0.392], ["O", 0.027, 0.5496, 0.1412], ["O", 0.176, 0.3225, 0.8149], ["Be", 0.8305, 0.6709, 0.2606], ["O", 0.4379, 0.4736, 0.2901], ["O", 0.6091, 0.4843, 0.0876], ["O", 0.523, 0.5664, 0.666], ["Al", 0.1656, 0.5058, 0.0875], ["O", 0.3315, 0.7571, 0.5612], ["O", 0.4311, 0.5927, 0.9661], ["Al", 0.963, 0.8739, 0.2307], ["O", 0.7006, 0.4819, 0.3475], ["Be", 0.6085, 0.1162, 0.7244], ["O", 0.0085, 0.9596, 0.4801], ["O", 0.8386, 0.9977, 0.913], ["Al", 0.0524, 0.6194, 0.2786], ["Be", 0.9348, 0.9572, 0.0057], ["O", 0.7911, 0.5874, 0.1562], ["O", 0.1246, 0.1769, 0.413], ["O", 0.596, 0.0014, 0.6399]]}, "run_times": ["r²SCAN and HSE06 on the channel's crystal in our DFT code (8 atoms): 8 s on 16 vCPUs (Intel Xeon).", "melt, quench and vibrations of the glass with PET-MAD, 6 runs (131 atoms): 3,506 to 3,653 s each on 4 vCPUs (AMD EPYC).", "r²SCAN relaxation of the glass in our DFT code, 6 runs (131 atoms): 141 to 347 s each on 16 vCPUs (AMD EPYC, Intel Xeon).", "levels of the glass in our DFT code, once with HSE06 and twice with dielectric-dependent PBE0, 6 runs (131 atoms): 194 to 247 s each on 16 vCPUs (AMD EPYC, Intel Xeon).", "melt and quench of the insulator on the channel with PET-MAD, 10 runs (302 atoms): 880 to 2,530 s each on 16 vCPUs (AMD EPYC, Intel Xeon).", "r²SCAN relaxation of the stack in our DFT code, 10 runs (398 atoms): 113 to 286 s each on 16 vCPUs (AMD EPYC, Intel Xeon)."]}